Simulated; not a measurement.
{"step": "Ir(CH2CHCHCH2)* + O* → Ir(CH2CHCCH2)* + OH*", "face": "Ir(211)", "about": "Part of a network of reactions for the thermal atomic layer deposition of Ir on itself. The slab was cut from the crystal at rev-vdW-DF2's lattice (a = 3.859 Å), and is 8.5 Å thick, with its lowest 50% of atoms held. It has (111) terraces three atoms wide, between (100) steps. In rev-vdW-DF2's tests of this slab with Cl, CO and an adatom, a finer k-mesh than the energies' moved an energy of adsorption by up to 0.008 eV (0.4%), a wider cell (where the site was the same) by 0.009 eV (0.5%), and more held layers by 0.02 eV (1.2%), where the percentages are of those energies' mean size.", "method": "Plane-wave PAW DFT in our DFT code. rev-vdW-DF2 made the structures and vibrations, from starts that learned potentials proposed, and r²SCAN+rVV10, optB88-vdW and RPBE are single points on those structures. optB88-vdW is close kin to rev-vdW-DF2, so their agreement shows little, and RPBE has no dispersion, so it binds large fragments too weakly. A star marks what is adsorbed. Each fragment is alone in its cell on a clean face, where a film that grows is crowded and rough. Energies are electronic, with no zero-point energy unless they say so. The slab is Ir72, with its lowest 36 atoms held, in a cell of 1.09 nm² by 25 Å, with a dipole correction. Its k-mesh is 2×2 shifted for structures and 3×3 shifted for energies, which are extrapolated from a Gaussian smearing of 0.2 eV. Each energy had a search for lower electronic states. rev-vdW-DF2's also tested for a magnet, and the other methods have spin only where it found one. Wavenumbers are with the slab held still, so by the reduced mass the stretch of a bond to one of its atoms is too low, by up to about half where that atom is much the lighter. Reactants and products are each at their lowest found, and apart, from runs that aren't among those timed here. Atoms count as bonded within 1.22 times the sum of their covalent radii plus 0.1 Å, and hollows of different stacking aren't told apart.", "search": "The learned potential PET-MAD began 18 scans and 40 guesses with the bonds half made, and refined the lowest, which it also tried at 24 other places. Another learned potential climbed from 32 copies of the lowest tops. DFT tried 2 of the lowest paths, and a lower one may exist. Moves between sites and conformers are taken to be faster than the step. One calculator jumped between all these structures, which is the likely cause of any warning on its trajectory's energy.", "known_errors": ["Against 15 barriers of small molecules on Ru, Rh, Ir and NiAl, derived from measurements (three are those of functionals that match molecular beams, one of them RPBE), the mean absolute error was 0.41 eV (46% of the mean size) in rev-vdW-DF2, 0.50 (55%) in r²SCAN+rVV10, 0.35 (39%) in optB88-vdW and 0.16 (18%) in RPBE. On average rev-vdW-DF2 put the 7 from the gas 0.56 eV (77%) too low, the 5 splittings on the surface 0.29 eV (31%) too low and the 3 recombinations 0.28 eV (22%) too high. In rev-vdW-DF2, 29 differences between them of over 0.2 eV (0.87 on average) were 58% off, and 86% had the right sign. So rev-vdW-DF2 missed our pass mark (0.2 eV and 25%, with differences under 50% off and 85% right in sign). RPBE met it. Trends between faces are barely tested. No measured case had a halogen, a precursor or a large ligand, or was on Mo or a silicide.", "In all 26 whole reactions that were checked against tabulated enthalpies (of metal halides, carbonyls and RuO₄), all four methods put the way from the gaseous precursor to the film too far uphill, by a mean 1.6 to 1.9 eV a molecule (47% to 57% of the mean size). Their spread doesn't show this error, and how it's shared among the steps is unknown.", "A random 162 steps were searched again on PET-MAD alone, about three times as hard and from another seed. In rev-vdW-DF2 its top was over 0.1 eV lower (about 14% of a typical barrier) in 24, and that much higher in 11. Only 10 of the lower ones were converged saddles that lead to the products, and those were at most 0.5 eV lower.", "As a test of the program alone, VASP made r²SCAN+rVV10 single points on the same structures for 1099 steps of smaller fragments without spin. Its barriers differed from our DFT code's by a mean 0.004 eV (0.6% of their mean size), and by at most 0.03."], "outcome": "The top is a saddle that was converged on DFT's forces, with a negative curvature along its mode. DFT relaxations from its two sides gave the structures before and after it. Those could stop at 0.05 eV/Å, so either may be a shelf and no true minimum.", "top_above_the_reactants_eV": {"rev-vdW-DF2": 1.87, "r²SCAN+rVV10": 2.0, "optB88-vdW": 1.89, "RPBE": 1.85, "range": "0.15 eV, 8% of their mean size (0.13 eV without RPBE)"}, "reaction_energy_eV": {"rev-vdW-DF2": 0.4, "r²SCAN+rVV10": 0.34, "optB88-vdW": 0.46, "RPBE": 0.55, "range": "0.21 eV, 48% of their mean size (0.12 eV without RPBE)", "signs": "agree"}, "rates": {"about": "By transition-state theory, at kT/h over the highest in free energy of the top and the two sides, with no tunnelling, diffusion or count of equivalent paths. Where two fragments meet, a constant is per site, and is to be multiplied by both coverages. The adsorbate's atoms vibrate harmonically on a rigid slab, with imaginary modes and those under 50 cm⁻¹ raised to that, which understates the entropy of what is loosely bound.", "°C": [200, 300, 400], "forward": {"rev-vdW-DF2_zero_point_change_to_the_top_eV": -0.12, "rev-vdW-DF2_prefactor_over_the_top_at_300_°C_per_s": "8.3e+12", "log10_rate_constant_per_s": {"rev-vdW-DF2": [-5.7, -2.4, -0.1], "r²SCAN+rVV10": [-7.2, -3.6, -1.1], "optB88-vdW": [-6.0, -2.6, -0.3], "RPBE": [-5.5, -2.3, 0.0], "range": [1.7, 1.3, 1.1], "range_without_RPBE": [1.5, 1.2, 1.0]}}, "backward": {"rev-vdW-DF2_zero_point_change_to_the_top_eV": -0.12, "rev-vdW-DF2_prefactor_over_the_top_at_300_°C_per_s": "1.7e+13", "log10_rate_constant_per_s": {"rev-vdW-DF2": [-1.3, 1.3, 3.1], "r²SCAN+rVV10": [-3.3, -0.4, 1.7], "optB88-vdW": [-0.8, 1.7, 3.4], "RPBE": [0.6, 2.8, 4.4], "range": [3.9, 3.2, 2.7], "range_without_RPBE": [2.5, 2.1, 1.7]}}}, "in_rev-vdW-DF2": {"apart": {"Ir(CH2CHCHCH2)*": "Ir to 5 Ir; C to 1 Ir (×3)", "O*": "O to 2 Ir", "Ir(CH2CHCCH2)*": "Ir to 5 Ir; C to 1 Ir (×2); C to 2 Ir", "OH*": "O to 2 Ir"}, "along_the_path": {"before": {"eV_against_the_top_on_the_structures_mesh": -1.04, "parting_C5–H6_Å": 1.09, "forming_H6–O12_Å": 2.21, "bonded": "Ir to 5 Ir; C to 1 Ir (×2); O to 1 Ir"}, "top": {"eV_against_the_top_on_the_structures_mesh": 0.0, "parting_C5–H6_Å": 1.54, "forming_H6–O12_Å": 1.09, "bonded": "Ir to 5 Ir; C to 1 Ir (×2); O to 1 Ir"}, "after": {"eV_against_the_top_on_the_structures_mesh": -0.43, "parting_C5–H6_Å": 2.54, "forming_H6–O12_Å": 0.98, "bonded": "Ir to 5 Ir; C to 1 Ir (×2); O to 1 Ir"}}, "at_the_top": {"bonds_to_the_slab_Å": {"Ir1–Ir(s)": [2.55, 2.58, 2.69, 2.69, 2.69], "C2–Ir(s)": [2.2], "C5–Ir(s)": [2.08], "O12–Ir(s)": [1.87]}, "own_bonds_Å": {"C2–C5": 1.41, "Ir1–C7": 2.16, "C5–C7": 1.44, "Ir1–C9": 2.11, "C7–C9": 1.44}, "bader_charge_e": -0.48, "bader_charges_e": {"Ir1": 0.16, "C2": -0.09, "C5": -0.23, "C7": -0.09, "C9": -0.11, "O12": -0.85}, "work_function_eV": {"clean": 5.53, "with_it": 5.0}, "d_band_centre_of_the_bonded_atoms_when_clean_eV": -2.07, "largest_move_of_a_slab_atom_Å": 0.19, "wavenumbers_cm-1": "644i 73 99 115 126 137 147 160 250 340 395 405 443 527 618 729 732 825 856 918 929 932 964 1008 1107 1151 1261 1374 1411 1425 1455 2962 2987 3000 3067 3092", "structure_Å": "Ir1 0.00 0.00 0.77; C2 -2.90 -1.71 2.18; H3 -2.34 -2.62 2.45; H4 -3.98 -1.79 2.30; C5 -2.29 -0.44 2.21; H6 -3.35 0.67 2.16; C7 -0.97 -0.10 2.70; H8 -0.51 -0.79 3.42; C9 -0.36 1.19 2.48; H10 -0.97 2.04 2.19; H11 0.53 1.44 3.07; O12 -4.22 1.28 1.89; Ir(s) 1.15 -0.79 -1.36; Ir(s) -1.02 0.98 -1.38; Ir(s) 1.42 1.79 -0.65; Ir(s) -2.47 -0.90 0.18; Ir(s) -0.30 -2.56 0.02; Ir(s) -4.62 0.91 0.10"}}, "run_times": ["a search for a fragment's poses with the learned potential PET-MAD (83 atoms): 728 s on 16 vCPUs (Intel Xeon).", "a search for a step's saddles with the learned potential PET-MAD (84 atoms): 1,673 s on 16 vCPUs (AMD EPYC).", "rev-vdW-DF2 search for a saddle and its ends in our DFT code, with the learned potential PET-MAD choosing the steps (84 atoms): 1,769 s on 16 vCPUs (Intel Xeon).", "rev-vdW-DF2 relaxation of a slab in our DFT code (72 atoms): 37 s on 16 vCPUs (AMD EPYC).", "rev-vdW-DF2 single point on a slab in our DFT code, with a search for lower electronic states, 3 runs (72 to 84 atoms): 23 to 396 s each on 16 vCPUs (AMD EPYC).", "r²SCAN+rVV10 single point on a slab in our DFT code, with a search for lower electronic states, 2 runs (72 to 84 atoms): 120 to 435 s each on 16 vCPUs (AMD EPYC, Intel Xeon).", "optB88-vdW single point on a slab in our DFT code, with a search for lower electronic states, 2 runs (72 to 84 atoms): 48 to 327 s each on 16 vCPUs (AMD EPYC, Intel Xeon).", "RPBE single point on a slab in our DFT code, with a search for lower electronic states, 2 runs (72 to 84 atoms): 37 to 68 s each on 16 vCPUs (AMD EPYC, Intel Xeon).", "searches for saddles and their ends with a learned potential, and not DFT (84 atoms): 24 s on one shared H100.", "rev-vdW-DF2 force constants of an adsorbate by finite differences in our DFT code, 2 runs (84 atoms): 673 to 906 s each on 16 vCPUs (AMD EPYC, Intel Xeon)."]}